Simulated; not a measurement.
{"formula": "TlHgMnCl5", "space_group": "C2/c", "property": "orbital make-up of the electronic states", "method": {"name": "r²SCAN+U+rVV10 (U = 1.7 eV on Mn), with Löwdin's projections of the states", "program": "our DFT code", "known_error": "In our tests on eleven compounds of Cr to Ni, VASP's U, which acts on other orbitals than our DFT code's, gave the d states 1 to 9 points more of the valence edge, in one made the lowest empty state another band's, and moved the d states' centre up by up to 0.4 eV and the anion's p down by up to 0.6 in the five where those were compared, while another choice of orbitals often changes a share by 10 to 60% of itself."}, "notes": ["Our DFT code projects the states on free atoms' orbitals, made orthogonal by Löwdin's method, and our own script averages over energy, so counts and shares are approximate.", "A shell's centre is the mean energy of the middle 80% of its filled states, over all its element's atoms, and its marks are the means around their 10% and 90% points. Its count includes its share of the bonds, so a formally empty shell has one too.", "Energies are from the valence-band top, and states are counted down to −12 eV, or −17 for Tl 6s, Tl 6p, Hg 5d and Cl 3p. A shell may have gaps between its marks, so its centre is a mean and needn't be a level. Weight in a distant band can pull a mark far out, and the centre too.", "The U lowers the filled states of the shell that it acts on and raises the empty ones, so these figures depend on its size.", "The shares of the highest filled and the lowest empty state are means over any states that are degenerate with them. Those within 0.3 eV can differ, since a flatter band nearby can outweigh that state.", "These states are calculated without spin–orbit coupling, which would split Hg 5d and Tl 6p.", "The remaining notes are on the crystal's structure and ground state.", "In our tests on five chlorides and bromides, the gap in r²SCAN with a U was up to 1.5 eV too narrow.", "r²SCAN+U+rVV10 can choose the wrong magnetic order, or give one to a crystal that really has none."], "caution": "Some of these results are doubtful; see the notes after them.", "structure": {"cell": {"a": 8.745, "b": 12.081, "c": 9.031, "beta": 110.85}, "sites": [["Tl", "4e", 0, 0.3547, 0.25], ["Hg", "4a", 0, 0, 0], ["Mn", "4e", 0, 0.6816, 0.25], ["Cl", "4e", 0, 0.0887, 0.25], ["Cl", "8f", 0.1259, 0.2059, 0.6133], ["Cl", "8f", 0.18, 0.4291, 0.9569]], "relaxed_in": "r²SCAN+U+rVV10 (U = 1.7 eV on Mn)", "starting_structure": "a calculated one from the Alexandria database"}, "values": {"filled_shells": {"Tl 6s": {"electrons_per_atom": 2.0, "centre_eV": -2.88, "lower_mark_eV": -4.4, "upper_mark_eV": -0.3}, "Tl 6p": {"electrons_per_atom": 0.7, "centre_eV": null, "lower_mark_eV": null, "upper_mark_eV": -1.3}, "Hg 5d": {"electrons_per_atom": 10.0, "centre_eV": -5.6, "lower_mark_eV": -6.2, "upper_mark_eV": -3.8}, "Mn 3d": {"electrons_per_atom": 5.2, "centre_eV": -2.52, "lower_mark_eV": -3.9, "upper_mark_eV": -0.5}, "Cl 3p": {"electrons_per_atom": 5.6, "centre_eV": -2.07, "lower_mark_eV": -4.2, "upper_mark_eV": -0.6}}, "shares_within_0.3_eV_of_the_valence_band_top_percent": {"Cl 3p": 65, "Mn 3d": 19, "Tl 6s": 12, "Hg 5d": 3, "the rest": 1}, "shares_within_0.3_eV_of_the_conduction_band_bottom_percent": {"Cl 3p": 29, "Mn 3d": 3, "Tl 6p": 2, "Tl 6s": 1, "the rest": 64}, "shares_of_the_highest_filled_state_percent": {"Cl 3p": 61, "Mn 3d": 20, "Tl 6s": 14, "Hg 5d": 3, "the rest": 2}, "shares_of_the_lowest_empty_state_percent": {"Cl 3p": 27, "Tl 6s": 2, "Mn 3d": 2, "the rest": 68}}, "ground_state": {"method": "r²SCAN+U+rVV10", "program": "our DFT code", "energy_above_hull_meV_per_atom": 67, "magnetic_order": "antiferromagnetic"}, "notes_on_the_results": {"notes": ["Part of Tl 6p lies far down, among the s bands, which pull its lower mark down to −14.6 eV, and can pull its centre too, which comes out at −5.15 eV, so neither is given as a value.", "The rest of the states lies in shells that aren't named, such as most elements' outer s, or in no orbital, as between the atoms. At the conduction-band bottom it is so large that the named shells are a poor description. Most metals' empty p shells aren't projected on, so their neighbours' counts and shares take in part of that weight."]}, "run_times": {"this_property": ["Our DFT code, r²SCAN+U+rVV10 single point with density of states (32 atoms, 3×3×3 k-mesh, 245-point k-mesh for the density of states, spin-polarised): 3.4 min on 16 vCPUs (Intel Xeon)."]}}